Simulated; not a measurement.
{"formula": "Ba2FeSnO6", "space_group": "Fm-3m", "property": "band gap", "method": {"name": "HSE06, without phonons or spin–orbit coupling", "program": "dft", "known_error": "In our tests HSE06 and r²SCAN disagreed on which magnets are half-metals, as on Co₂MnSi and Co₂FeSi, and we have no test of one spin's gap against measurement."}, "notes": ["HSE06 exaggerates a metal's splitting of the spins, and can make a half-metal of one that really has no such gap, or no moments.", "The calculation keeps the crystal's symmetry, so it could miss a gap that needs orbitals or charges to order, or atoms to pair.", "The remaining notes are on the crystal's structure and ground state.", "r²SCAN+U can choose the wrong magnetic order, or give one to a crystal that really has none."], "caution": "The crystal's structure or ground state is in some doubt; see the notes after the results.", "values": {"band_gap_eV": 0.0, "gap_of_one_spin_eV": 3.06, "sizes_of_the_largest_moments_within_atomic_spheres_μB": {"Fe": 3.69}}, "structure": {"cell": {"a": 8.105}, "sites": [["Ba", "8c", 0.25, 0.25, 0.25], ["Fe", "4a", 0, 0, 0], ["Sn", "4b", 0.5, 0.5, 0.5], ["O", "24e", 0.2445, 0, 0]], "relaxed_in": "r²SCAN+U (U = 2.5 eV on Fe)", "starting_structure": "a calculated one from the Alexandria database"}, "ground_state": {"method": "r²SCAN+U", "program": "dft", "energy_above_hull_meV_per_atom": 57, "band_gap_eV": 0.0, "band_gap_with_spin_orbit_eV": 0.0, "magnetic_order": "ferromagnetic"}, "notes_on_the_results": {"notes": ["It is a half-metal in HSE06: the minority spin has a gap of 3.06 eV, with the Fermi level about 0.6 eV above the gap's lower edge.", "In r²SCAN+U it is a half-metal too.", "The remaining notes are on the crystal's structure and ground state.", "The Fe ions lie on a symmetry axis and, by a rough count from the net moment, may have their d level partly filled. Uniform strains that split it led to no clearly lower state, but no run started from a Jahn–Teller distortion that alternates from ion to ion. So r²SCAN+U could have missed a gap that needs such a distortion, or an order of the orbitals or charges.", "The crystal comes out as a metal with its U, which suits insulators: a U favours moments, and an order of charges or orbitals that would open a gap can be missed."]}, "run_times": {"this_property": ["HSE06 single point with band energies, 2 runs (10 atoms, 5×5×5 k-mesh, bands at 6 k-points, spin-polarised): 36 to 37 s each on 16 vCPUs (AMD EPYC).", "PBEsol+U single point, 2 runs (10 atoms, 16 k-points, spin-polarised): 4 to 5 s each on 4 vCPUs (AMD EPYC).", "PBEsol+U search for the lowest filling of the orbitals (10 atoms, 16 k-points, spin-polarised, light settings): 4 s on 4 vCPUs (AMD EPYC).", "Together these used 20 vCPU-minutes."]}}